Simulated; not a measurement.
{"formula": "Sc2O2Te", "space_group": "P6_3/mmc", "property": "orbital make-up of the electronic states", "method": {"name": "r²SCAN, with Löwdin's projections of the states", "program": "our DFT code", "known_error": "In our tests on 61 crystals, our DFT code and VASP agreed within 0.05 eV on a centre and 1 point on a share nine times in ten, but another choice of orbitals often changes a share by 10 to 60% of itself, and typically moves a centre by 0.1 eV, or by 0.3 for an early metal's d and 0.7 for a metal's p."}, "notes": ["Our DFT code projects the states on free atoms' orbitals, made orthogonal by Löwdin's method, and our own script averages over energy, so counts and shares are approximate.", "A shell's centre is the mean energy of the middle 80% of its filled states, over all its element's atoms, and its marks are the means around their 10% and 90% points. Its count includes its share of the bonds, so a formally empty shell has one too.", "What a shell has below the lowest energy that is counted, as in the 2s bands of N, O and F, is left out, so its count can be short.", "Energies are from the Fermi level, and states are counted down to −12 eV, or −17 for Te 5s. A shell may have gaps between its marks, so its centre is a mean and needn't be a level. Weight in a distant band can pull a mark far out, and the centre too.", "Densities of states are of both spins, and are converged to about 5%, except beside narrow peaks and in dips. Those at the Fermi level are averaged over about 0.1 eV, so beside a steep edge they take in its tail.", "The rest of the states lies in shells that aren't named, such as most elements' outer s, or in no orbital, as between the atoms. Most metals' empty p shells aren't projected on, so their neighbours' counts and shares take in part of that weight.", "The d shell of Sc is wide enough to take in part of the neighbours' states, so its weight in the filled states and at the Fermi level can be too high.", "These states are calculated without spin–orbit coupling, which would split Te 5p."], "caution": "The crystal's structure or ground state is in some doubt; see the notes after the results.", "structure": {"cell": {"a": 3.669, "c": 13.609}, "sites": [["Sc", "4f", "1/3", "2/3", 0.0944], ["O", "4f", "1/3", "2/3", 0.5599], ["Te", "2b", 0, 0, 0.25]], "relaxed_in": "r²SCAN", "starting_structure": "a calculated one from the Alexandria database"}, "values": {"filled_shells": {"Sc 3d": {"electrons_per_atom": 1.4, "centre_eV": -5.13, "lower_mark_eV": -7.2, "upper_mark_eV": -2.0}, "O 2p": {"electrons_per_atom": 5.0, "centre_eV": -5.79, "lower_mark_eV": -6.9, "upper_mark_eV": -4.1}, "Te 5s": {"electrons_per_atom": 1.7, "centre_eV": -11.99, "lower_mark_eV": -12.8, "upper_mark_eV": -10.1}, "Te 5p": {"electrons_per_atom": 4.6, "centre_eV": -3.41, "lower_mark_eV": -5.9, "upper_mark_eV": -1.4}}, "states_at_the_fermi_level_per_eV_per_atom": 0.017, "mean_states_per_eV_per_atom_in_ranges_from_the_fermi_level": {"−1.5 to 0 eV": 0.092, "−0.3 to 0 eV": 0.03, "0 to 0.3 eV": 0.052, "0 to 1.5 eV": 0.61}, "shares_at_the_fermi_level_percent": {"Sc 3d": 68, "Te 5p": 24, "O 2p": 4, "Te 5s": 1, "the rest": 2}, "states_at_the_fermi_level_per_eV_per_atom_of_its_element": {"Sc 3d": 0.028, "O 2p": 0.002, "Te 5s": 0.001, "Te 5p": 0.02}}, "ground_state": {"method": "r²SCAN", "program": "our DFT code", "energy_above_hull_meV_per_atom": 102, "magnetic_order": "none"}, "notes_on_the_results": {"notes": ["Within 1.5 eV of the Fermi level the density of states, per eV and atom and averaged over about 0.1 eV, is highest (2.17) at +1.25 eV. Within 1.5 eV of the Fermi level it is lowest (0.013) at −0.05 eV.", "The remaining notes are on the crystal's structure and ground state.", "Another structure of this formula, one built by analogy with a form of Y₂O₂Te, in space group I4/mmm, lies 55 meV per atom below the crystal.", "The ground state's bands, in r²SCAN, touch or overlap only slightly, and that functional can close a real gap.", "Spin–orbit coupling takes the ground state's density of states at the Fermi level from 0.02 to 0.04 per eV per atom."]}, "run_times": {"this_property": ["Our DFT code, r²SCAN single point with density of states (10 atoms, 243 k-points, 2,205-point k-mesh for the density of states): 9 s on 16 vCPUs (Intel Xeon)."]}}